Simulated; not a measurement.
{"formula": "Hf2ZrSe6", "space_group": "C2/m", "property": "Seebeck coefficient against doping and temperature", "of": {"carriers": "electrons"}, "method": {"name": "Boltzmann equation at a constant relaxation time, on r²SCAN's bands with spin–orbit coupling and without rVV10", "program": "The DFT code and BoltzTraP2 26.3.1", "known_error": "In our tests on 18 doped crystals with gaps under 1 eV in r²SCAN, it missed 76 measured coefficients by 24 μV/K in the median, and nine in ten by under 100. Our checks add no k-points between the lines that a note describes, so a value can occasionally be off by several times what they show, above all where many bands cross near an edge, as in a supercell."}, "notes": ["Each mass is that of one parabolic band with as many electrons and the same conductivity or Seebeck coefficient. Those are of the electrons alone, and count the undoped crystal's own among them.", "The values without an axis are for grains of all orientations side by side. In so low a symmetry the axes are the conductivity's principal ones, which are found anew at each doping and temperature.", "While one sign of carrier conducts, the coefficient depends on how the relaxation time changes with energy, and not on its length. The second set of values has scattering in proportion to the density of states, which in doped crystals missed measurements by more, nearly always falling short, and sometimes had the wrong sign.", "The highest power factor is sought among the dopings of 10¹⁷ to 10²¹ per cm³ that give the coefficient the carriers' own sign, and leave the Fermi level within 0.5 eV of the gap.", "Doping only moves the Fermi level in the static crystal's bands, which is crude at 10²¹ per cm³. Phonon drag and polarons are left out, and whether the crystal can be so doped or so heated isn't calculated.", "The remaining notes are on the crystal's structure and ground state.", "With spin–orbit coupling a gap in r²SCAN+rVV10 is usually too narrow, so it needn't be nearer the real one than the gap without."], "caution": "Some of these results are doubtful; see the notes after them.", "structure": {"cell": {"a": 16.725, "b": 3.766, "c": 7.701, "beta": 105.07}, "sites": [["Hf", "4i", 0.333, 0, 0.6664], ["Zr", "2a", 0, 0, 0], ["Se", "4i", 0.1667, 0, 0.0876], ["Se", "4i", 0.1678, 0, 0.5801], ["Se", "4i", 0.4981, 0, 0.7498]], "relaxed_in": "r²SCAN+rVV10", "starting_structure": "a calculated one from the Alexandria database"}, "values": {"net_doping_per_cm3": [1e+18, 1e+19, 1e+20, 1e+21], "seebeck_coefficient_microvolt_per_K": {"300 K": [-535, -339, -160, -44], "600 K": [-324, -426, -241, -84], "900 K": [-58, -261, -288, -120]}, "seebeck_coefficient_with_scattering_by_density_of_states_microvolt_per_K": {"300 K": [-461, -270, -111, -21], "600 K": [14, -351, -186, -44], "900 K": [130, -46, -223, -70]}, "seebeck_coefficient_by_axis_microvolt_per_K": {"best conducting": {"300 K": [-526, -331, -156, -44], "600 K": [-327, -424, -240, -89], "900 K": [-78, -274, -290, -126]}, "second": {"300 K": [-548, -351, -165, -47], "600 K": [-283, -432, -247, -87], "900 K": [-34, -247, -293, -124]}, "third": {"300 K": [-536, -339, -156, -34], "600 K": [-422, -419, -230, -60], "900 K": [-63, -261, -266, -85]}}, "conductivity_over_relaxation_time_1e18_per_ohm_m_s": {"300 K": [0.063, 0.63, 6.1, 51], "600 K": [0.1, 0.59, 5.7, 49], "900 K": [0.73, 0.9, 5.3, 46]}, "conductivity_over_relaxation_time_by_axis_1e18_per_ohm_m_s": {"best conducting": {"300 K": [0.093, 0.92, 8.6, 69], "600 K": [0.14, 0.82, 7.9, 68], "900 K": [0.99, 1.2, 7.4, 65]}, "second": {"300 K": [0.065, 0.66, 6.8, 62], "600 K": [0.12, 0.66, 6.5, 58], "900 K": [0.9, 1.1, 6.1, 55]}, "third": {"300 K": [0.032, 0.32, 3.1, 23], "600 K": [0.044, 0.28, 2.7, 20], "900 K": [0.3, 0.39, 2.4, 18]}}, "undoped_seebeck_coefficient_microvolt_per_K": {"300 K": null, "600 K": -4, "900 K": -28}, "undoped_seebeck_coefficient_with_scattering_by_density_of_states_microvolt_per_K": {"300 K": 592, "600 K": 263, "900 K": 147}, "undoped_seebeck_coefficient_by_axis_microvolt_per_K": {"best conducting": {"300 K": 87, "600 K": -13, "900 K": -49}, "second": {"300 K": null, "600 K": null, "900 K": -5}, "third": {"300 K": -557, "600 K": -168, "900 K": -32}}, "undoped_conductivity_over_relaxation_time_1e18_per_ohm_m_s": {"300 K": 0.00031, "600 K": 0.086, "900 K": 0.73}, "undoped_conductivity_over_relaxation_time_by_axis_1e18_per_ohm_m_s": {"best conducting": {"300 K": 0.00045, "600 K": 0.12, "900 K": 0.99}, "second": {"300 K": 0.0004, "600 K": 0.11, "900 K": 0.9}, "third": {"300 K": 8.9e-05, "600 K": 0.031, "900 K": 0.3}}, "undoped_carriers_of_each_sign_per_cm3": {"300 K": 2100000000000000.0, "600 K": 6.8e+17, "900 K": 6.7e+18}, "fermi_level_above_the_conduction_band_bottom_eV": {"300 K": [-0.09, -0.03, 0.05, 0.24], "600 K": [-0.23, -0.12, 0.01, 0.22], "900 K": [-0.27, -0.22, -0.05, 0.2]}, "conductivity_mass_in_electron_masses": {"300 K": [0.44, 0.45, 0.46, 0.55], "600 K": [0.48, 0.48, 0.49, 0.58], "900 K": [0.53, 0.53, 0.54, 0.61]}, "seebeck_mass_in_electron_masses": {"300 K": [1.4, 1.4, 1.4, 1.5], "600 K": [1.5, 1.5, 1.5, 1.5], "900 K": [1.5, 1.5, 1.5, 1.5]}, "highest_power_factor_over_relaxation_time_1e10_W_per_m_K2_s": {"300 K": 16, "600 K": 41, "900 K": 68}, "doping_at_that_power_factor_per_cm3": {"300 K": 2e+20, "600 K": 4e+20, "900 K": 6e+20}, "seebeck_coefficient_at_that_power_factor_microvolt_per_K": {"300 K": -132, "600 K": -146, "900 K": -152}, "gap_of_these_bands_eV": 0.46}, "ground_state": {"method": "r²SCAN+rVV10", "program": "dft", "energy_above_hull_meV_per_atom": 9, "magnetic_order": "none"}, "notes_on_the_results": {"notes": ["The undoped crystal's own electrons and holes change the coefficient by 10 μV/K or more up to 10¹⁸ per cm³ at 600 K and up to 10¹⁹ at 900 K, and the second set's often at heavier doping and lower temperature too. Those values hang on the gap, and on giving electrons and holes the same relaxation time. r²SCAN usually makes a gap too narrow. HSE06 gives these bands a gap of 0.77 eV.", "The bands have a gap of 0.46 eV, against a gap of 0.63 eV without spin–orbit coupling.", "Within 0.3 eV of their bottom, the conduction bands have minima at the zone-boundary point k = (1, 0, 0) (one valley) and at the zone-boundary point k = (0.5, 0.5, 0) (2 valleys, 0.02 eV higher). Here k is in the reciprocal axes of the conventional cell. Valleys with a barrier of under 15 meV between them count as one. Where two bands cross, the interpolation can make the crossing look like a valley.", "The sums count the calculated bands' states within 1.2 eV of the band edges, with BoltzTraP2's limit on the Fermi function's argument (fd._FD_XMAX) set to 60. For the second set, our script finds the mean squared velocity at each energy in bins of 0.005 meV, on up to eight randomly shifted k-meshes.", "BoltzTraP2 interpolated the bands from 1,228 k-points that symmetry leaves distinct, and misses further points near the edges by about 1 meV. The crystal's lattice planes lie up to 8.1 Å apart, so each k-point near a band edge was put on a line of 16 across the zone, at right angles to those planes. As a check, the sums were repeated with lines of half as many, and with a Fourier series that is smoother from one line to the next, each time with other random shifts. That changes the given tables of Seebeck coefficients and conductivities by 5% or less, with a coefficient's size taken as at least 86 μV/K and at most 500. Any that it changes by over 5%, or doesn't give, is null, as is an axis's coefficient wherever its conductivity is. So is any mass or power factor that rests on one, or itself changes by over 10%, or whose best doping isn't settled.", "The undoped values hang on the gap, and the coefficient above all on the assumption that electrons and holes have the same relaxation time. At 600 and 900 K the two sets disagree even in its sign, so the bands alone don't settle it. At 300 K they hold only for a perfect crystal, since a real one's defects can outnumber so few carriers.", "The remaining notes are on the crystal's structure and ground state.", "At its size, the gap in r²SCAN+rVV10 is typically 20 to 40% too narrow, by our tests, and can be under half the real one."]}, "run_times": {"this_property": ["r²SCAN single point, 2 runs (9 atoms): 8 s (36 k-points) and 21 s (160 k-points) on 4 vCPUs (AMD EPYC).", "r²SCAN single point with band energies (9 atoms, 96 k-points, bands at 178 k-points): 16 s on 16 vCPUs (AMD EPYC).", "r²SCAN single point with band energies, 2 runs (9 atoms, 96 k-points): 17 s (bands at 21 k-points) and 17 s (bands at 11 k-points) on 4 vCPUs (AMD EPYC).", "r²SCAN+SOC single point with band energies, 4 runs (9 atoms, 96 k-points): from 35 s (bands at 129 k-points) to 1.9 min (bands at 198 k-points) on 16 vCPUs, summing to 4.5 min.", "r²SCAN+SOC single point with band energies, 4 runs (9 atoms, 96 k-points): from 51 s (bands at 190 k-points) to 2.7 min (bands at 191 k-points) on 16 vCPUs (Intel Xeon), summing to 6.8 min.", "BoltzTraP2, band interpolation and Boltzmann transport, 3 runs (9 atoms, 8 bands): from 19 s (1,002 irreducible k-points) to 22 s (1,228 irreducible k-points) on 4 vCPUs (AMD EPYC), summing to 62 s.", "BoltzTraP2, band interpolation and search for valleys (9 atoms, 8 bands, 473 irreducible k-points): 3 s on 4 vCPUs (Intel Xeon).", "Together these used 3.2 vCPU-hours."]}}